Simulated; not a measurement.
{"property": "adsorption energy", "adsorbate": "pyridine", "adsorbate_name": "pyridine", "adsorbate_formula": "C5H5N", "surface": "bare bixbyite In₂O₃(111)", "series": ["Adsorption of pyridine on bare oxides, changing the oxide", "Adsorption of pyridine on bixbyite In₂O₃(111), changing how the surface is ended"], "definition": "The energy of the slab with one adsorbate, less those of the relaxed clean slab and the free adsorbate, so that a negative one means binding. It has no zero-point, thermal or spin–orbit term.", "method": "Plane-wave PAW DFT in our DFT code, with a dipole correction and Gaussian smearing of 0.01 eV, extrapolated to none. r²SCAN+rVV10 relaxed the slabs at a cutoff of 570 eV with the Γ point. rev-vdW-DF2, RPBE-D3, HSE06-D3 and ωB97M-V are self-consistent single points on those structures, at 510 eV (570 for ωB97M-V). D3 is the dftd3 library's, with zero damping for RPBE and Becke–Johnson damping for HSE06. VASP 6.6.1 repeated the main single points at 600 eV, from two starts of the spins and with a free moment. The free adsorbate is in a box, at Γ, relaxed from a conformer that the learned potential OrbMol chose. Our DFT code's cutoffs are the middle of a smooth edge, and its single points have its search for lower electronic states. The slab's runs have no spin, and that with the adsorbate was tested for a magnetic state.", "slab": "The slab was cut from the bulk crystal, with 3 trilayers, of which the lowest is held. Its back is bare and relaxed. Its cell has 72 O and 48 In, and one adsorbate on one side, which is 0.56 per nm².", "search": "The learned potential PET-MAD with D3 and another learned potential proposed poses from 240 starts and 64 further moves. DFT took a few steps in 10 trials, and went on to relax 5. The search was for the whole molecule, and didn't look for its reactions, whose products may lie much lower. Starts were put in contact, so a barrier may lie between the gas and a structure here.", "known_errors": "Against 25 measured energies of small molecules on bare MgO, TiO₂ and ZnO, r²SCAN+rVV10 passed our check. It missed them by 0.12 eV on average (20% of their mean), always binding too strongly, and changes between like cases by 0.08 eV (23%). The other methods' errors in the energies were 9% in rev-vdW-DF2, 17% in RPBE-D3, 24% in HSE06-D3 and 19% in ωB97M-V. In 76 adsorptions of molecules on silicon and, less often, its oxide and nitride, mostly weak ones, the mean differences from our values corrected to CCSD(T) were 8% (0.05 eV) for r²SCAN+rVV10, 10% for rev-vdW-DF2, 12% for ωB97M-V, 15% for RPBE-D3 and 17% for HSE06-D3. In 70 random cases, two searches that were at least as thorough as this one differed by over 0.05 eV in five (by up to 1.2 eV, or about 50%), and in a sixth only one of them found a minimum with the molecule whole. So a lower structure is missed in a few per cent or more. In 25 cases, 1.3 to 2 times the area moved the energy by 0.02 eV on average (1%), and 0.19 at most. In 27 cases on nine crystalline faces, a slab half as thick again moved it by 0.01 eV on average (1%) and 0.08 at most, but on rutile TiO₂(110) the thickness moved it by up to 0.3 eV (12%).", "adsorption_energy_eV": {"r²SCAN+rVV10": -1.4, "rev-vdW-DF2": -1.15, "RPBE-D3": -1.07, "HSE06-D3": -1.39, "ωB97M-V": -1.42, "r²SCAN+rVV10 in VASP": -1.41}, "agreement": "The 5 functionals agree on the sign. They span 0.35 eV, or 25% of r²SCAN+rVV10's value.", "log10_of_the_desorption_rate_per_s": {"about": "Only an estimate, which takes the binding energy for the barrier. Its prefactor of 1e16 per second is assumed, and could be off by two or three powers of ten. Each 0.1 eV of error in the energy is about another, and r²SCAN+rVV10 mostly binds too strongly, so the true rate is probably higher, and may lie outside the range. A reaction may come first.", "150 °C": {"r²SCAN+rVV10": -1, "range_over_the_functionals": [-1, 3]}, "300 °C": {"r²SCAN+rVV10": 4, "range_over_the_functionals": [4, 7]}}, "in_r²SCAN+rVV10": {"geometry": {"about": "A bond here is a distance within 0.4 Å of the sum of two covalent radii, or 0.3 Å with H.", "binding": "Its N is bonded to 1 In of the surface.", "bonds_to_the_surface": {"adsorbate N (which had bonds to 2 C) to surface In (which had bonds to 5 O)": {"ang": [2.41], "bond_index_ICOBI": [0.33]}}, "height_of_its_lowest_N_over_the_outermost_O_ang": 1.0, "its_most_changed_bonds_free_and_adsorbed_ang": {"C–N": [[1.334, 1.346], [1.334, 1.339]]}, "angles_free_and_adsorbed_deg": {"at its bonded N": [[117.1], [118.0]]}, "largest_move_in_the_slab_but_for_H_ang": {"O": 0.16}, "shortest_distance_to_its_periodic_images_ang": 10.15}, "parts_of_the_energy_eV": {"straining_the_slab": 0.2, "straining_the_adsorbate": 0.03, "joining_the_two_in_those_shapes": -1.63}, "rVV10's_term_within_the_whole_eV": -0.4, "bader_charges_e": {"net_on_the_adsorbate's_atoms": 0.08, "at_its_closest_bonds_before_and_after": {"adsorbate N (which had bonds to 2 C)": [-1.24, -1.32], "surface In (which had bonds to 5 O)": [1.89, 1.93]}}, "dipole_of_the_free_adsorbate_debye": 2.27, "shift_of_the_vacuum_level_on_adsorption_eV": -0.66, "other_relaxed_structures": [{"binding": "1 of its C is bonded to 1 O of the surface; its N is bonded to 1 In of the surface.", "closest_bonds": ["adsorbate C (which had bonds to 1 C, 1 H and 1 N) to surface O (which had bonds to 3 In), 1.47 Å", "adsorbate N (which had bonds to 2 C) to surface In (which had bonds to 5 O), 2.20 Å"], "energy_from_the_same_zero_eV": -0.83}], "structure": {"about": "In Å, from the slab's nearest atom, with z along the outward normal.", "cell_ang": [[14.324, 0.0, 0.0], [-7.162, 12.405, 0.0], [0.0, 0.0, 29.0]], "adsorbate": ["C 4.27 -0.62 3.31", "C 3.02 -1.12 2.99", "C 2.22 -0.40 2.11", "N 2.61 0.74 1.54", "C 3.80 1.25 1.90", "C 4.66 0.61 2.77", "H 4.94 -1.16 3.97", "H 2.67 -2.06 3.37", "H 1.23 -0.75 1.83", "H 4.08 2.20 1.46", "H 5.61 1.06 3.01"], "nearest_atoms_of_the_slab": ["O 0.00 0.00 0.00", "In 1.70 1.11 -0.66", "O 5.79 3.31 0.05", "O 3.58 2.06 -0.98", "O 2.03 -2.94 0.54", "In 5.70 1.32 -0.60", "In 0.45 -1.99 -0.61", "In 4.09 4.18 -0.84", "O 2.32 -0.91 -1.30", "In 3.78 -2.21 -0.43", "O 7.51 0.36 0.08", "O -1.44 -2.69 0.18", "O 5.22 -0.71 -1.07"]}}, "orbital_levels_from_the_vacuum_eV": {"about": "A thin slab's edges differ from a thick crystal's, and may be those of either face. An empty level within 1.2 eV of the vacuum is left out.", "r²SCAN+rVV10": {"clean_slab_over_the_whole_zone": {"highest_filled": -6.5, "lowest_empty": -5.09}, "free_adsorbate": {"highest_filled": -6.22, "lowest_empty": -1.66}, "with_the_adsorbate_on_the_mesh": {"highest_filled": -5.84, "lowest_empty": -4.41, "shares_of_those_on_the_adsorbate": [0.0, 0.01]}}, "HSE06": {"clean_slab_over_the_whole_zone": {"highest_filled": -7.18, "lowest_empty": -4.79}, "free_adsorbate": {"highest_filled": -7.09, "lowest_empty": -1.31}, "with_the_adsorbate_on_the_mesh": {"highest_filled": -6.53, "lowest_empty": -4.12, "shares_of_those_on_the_adsorbate": [0.0, 0.01]}}}, "runs_below": "They are those on the slab with its adsorbate, and any that ran out of memory. The references' had like inputs, and are left out with their warnings. The first steps were stopped after six on purpose, which our DFT code can call a failure.", "run_times": ["relaxations with a learned potential, and not DFT (131 atoms): 45 s on one shared H100.", "search for poses with the learned potential PET-MAD-S 1.6.0 and D3 (131 atoms): 2,200 s on 16 vCPUs (AMD EPYC).", "r²SCAN+rVV10 first steps from several poses in our DFT code, 3 runs (131 atoms): 356 to 609 s each on 8 vCPUs (AMD EPYC).", "r²SCAN+rVV10 relaxation in our DFT code, 5 runs (131 atoms): 338 to 875 s each on 8 vCPUs (AMD EPYC, Intel Xeon).", "r²SCAN+rVV10 single point in our DFT code, 3 runs (131 atoms): 171 to 298 s each on 16 vCPUs (AMD EPYC).", "rev-vdW-DF2 and RPBE single points in our DFT code (131 atoms): 80 s on 8 vCPUs (AMD EPYC).", "HSE06 single point in our DFT code (131 atoms): 18 s on one H100.", "ωB97M-V single point in our DFT code (131 atoms): 26 s on one H200."]}